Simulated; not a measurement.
{"formula": "Ca4LaY3Se8", "space_group": "R-3m", "property": "band gap", "method": {"name": "HSE06, without phonons or spin–orbit coupling", "program": "dft", "known_error": "In our tests HSE06 closed several narrow gaps, of up to 0.3 eV, and an optical one of 0.75 eV. A zero can also be false where the real crystal has a lower symmetry."}, "notes": ["The calculation keeps the crystal's symmetry, so it could miss a gap that needs orbitals or charges to order, or atoms to pair."], "structure": {"cell": {"a": 8.239, "c": 20.473}, "sites": [["Ca", "3a", 0, 0, 0], ["Ca", "9e", 0.5, 0, 0], ["La", "3b", 0, 0, 0.5], ["Y", "9d", 0.5, 0, 0.5], ["Se", "6c", 0, 0, 0.2486], ["Se", "18h", 0.1622, 0.8378, 0.0826]], "relaxed_in": "r²SCAN+rVV10", "starting_structure": "a calculated one from the Alexandria database"}, "values": {"band_gap_eV": 0.0}, "ground_state": {"method": "r²SCAN+rVV10", "program": "dft", "energy_above_hull_meV_per_atom": 34, "band_gap_eV": 0.0, "magnetic_order": "none"}, "run_times": {"this_property": ["HSE06 single point with band energies (16 atoms, 50 k-points, bands at 8 k-points): 79 s on 16 vCPUs (Intel Xeon)."]}}